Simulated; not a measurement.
{"formula": "CeTe3", "space_group": "Cmcm", "property": "relaxed structure and ground state", "method": {"name": "r²SCAN", "program": "VASP 6.6.1", "in_general": "The crystal is relaxed with density functional theory in VASP, a plane-wave PAW code, using r²SCAN, a meta-GGA functional, with spin. DFT starts from a learned potential's guess (PET-MAD or PET-OMat) where that lies near the starting structure, and from the starting structure too where the guess goes far. A few collinear magnetic orders are tried wherever a moment survives, and the relaxation keeps the starting symmetry unless such an order lowers it. All this is at 0 K, for perfectly ordered crystals, without zero-point energy, spin–orbit coupling, a Hubbard U or long-range dispersion forces. VASP gives the energies, forces and stresses, and our own optimiser moves the atoms and the cell, with the stress corrected for the finite cutoff.", "caveats": ["The ground state's runs didn't search the filling of the open d or f shell, so a state of lower energy, perhaps with a gap, may have been missed."]}, "notes": ["r²SCAN leaves the 4f electron of trivalent Ce at the Fermi level, which can make an insulator a metal. A partly filled 4f shell has several states in r²SCAN, and a calculation can end in one that is up to 0.1 eV per atom above the lowest."], "caution": "Some of these results are doubtful; see the notes after them.", "values": {"volume_Å3_per_atom": 32.43, "density_g_per_cm3": 6.69, "formation_energy_eV_per_atom": -1.172, "cohesive_energy_eV_per_atom": 3.87, "band_gap_eV": 0.0, "magnetic_order": "antiferromagnetic", "net_spin_moment_μB_per_formula_unit": 0.0, "largest_atomic_spin_moment_μB": 0.95}, "structure": {"cell": {"a": 4.418, "b": 26.576, "c": 4.419}, "sites": [["Ce", "4c", 0, 0.1702, 0.25], ["Te", "4c", 0, 0.2951, 0.25], ["Te", "4c", 0, 0.5742, 0.25], ["Te", "4c", 0, 0.9258, 0.25]], "relaxed_in": "r²SCAN", "starting_structure": "a calculated one from the Materials Project", "before_relaxation": {"space_group": "Cmcm", "cell": {"a": 4.391, "b": 26.255, "c": 4.393}, "sites": [["Ce", "4c", 0, 0.1689, 0.25], ["Te", "4c", 0, 0.2951, 0.25], ["Te", "4c", 0, 0.5741, 0.25], ["Te", "4c", 0, 0.9261, 0.25]]}}, "notes_on_the_results": {"notes": ["Relaxed CeTe₃: space group Cmcm, 8 atoms in the primitive cell, 32.43 Å³ per atom, 6.69 g/cm³", "Neighbours: Ce has 9 Te at 3.26 to 3.38 Å. Te1 has 5 Ce (4 at 3.26 and 1 at 3.32 Å). Te2 has 4 Te at 3.12 Å and 2 Ce at 3.37 Å. Te3 has 4 Te at 3.12 Å and 2 Ce at 3.38 Å.", "The strongest bonds, judged by their lengths, form layers, and the shortest contact between those is Te–Te at 4.52 Å.", "Formation energy: −1.172 eV per atom, from fcc Ce (space group Fm-3m) and trigonal Te (space group P3_121).", "Magnetism: undecided, since the lowest states are too close to rank with confidence. One has a net moment of 0.9 μB per formula unit, and the results here are for another, which is antiferromagnetic, with no net moment. Spins are parallel out to 4.42 Å, and opposed in all of the Ce–Ce pairs at 5.27 Å and in none at 6.25 Å. The spins form alternating (010) layers, 4.2 to 9.0 Å apart. The pairs that Te bridges at over 140° are Ce–Te–Ce at 6.25 Å (147°), all parallel. The moments within atomic spheres, whose radii are about 0.4 of each atom's shortest bond and so grow with it, are Ce ±0.95 μB.", "This is the lowest state, but for one that is told of below, found from nine collinear starts (one more did not converge). On the structure to which parallel spins first relaxed, rougher runs with fewer k-points give the states these energies in meV per Ce, by the share of Ce–Ce pairs that are opposed: none at 4.35 Å, none at 4.46 Å, all at 5.27 Å, none at 6.23 Å and none at 9.43 Å, −1.6; this order (none at 4.35 Å, none at 4.46 Å, all at 5.27 Å, none at 6.23 Å and all at 9.43 Å), −1.3; all at 4.35 Å, all at 4.46 Å, half at 5.27 Å, none at 6.23 Å and half at 9.43 Å, −1.2; parallel, 0; none at 4.35 Å, all at 4.46 Å, half at 5.27 Å, all at 6.23 Å and none at 9.43 Å, +94. With each relaxed and with the full k-points, this state lies 1.1 meV per Ce below parallel spins. The order that is lowest in the list has no final run to set against this one, so the pattern of the opposed spins is in doubt. The list leaves out further states, from +0.1 up.", "An earlier run with moments ended about 15 meV per atom below this state, in a state of the electrons that the final runs didn't find again. So the energy here is probably too high by about that, and the differences between the orders are in doubt and aren't counted as couplings.", "Band gap (r²SCAN): none, so it is a metal. The density of states at the Fermi level, averaged over about 0.1 eV, is 0.48 per eV per atom."], "on_the_method": {"caveats": ["The order that is lowest in the list has no final run to set against this one, so the pattern of the opposed spins is in doubt.", "An earlier run with moments ended about 15 meV per atom below this state, in a state of the electrons that the final runs didn't find again. So the energy here is probably too high by about that, and the differences between the orders are in doubt and aren't counted as couplings."]}}, "run_times": {"this_calculation": ["VASP, r²SCAN single point, 9 runs (light settings): from 2.8 min (8 atoms, 20 k-points, spin-polarised) to 20 min (16 atoms, 48 k-points, spin-polarised) on 4 vCPUs (AMD EPYC), summing to 77 min.", "VASP, r²SCAN single point, 4 runs (16 atoms, spin-polarised, light settings): from 6.4 min (50 k-points) to 22 min (80 k-points) on 16 vCPUs, summing to 47 min.", "The learned potential PET-OMat, finite-difference Hessian to precondition DFT's relaxation, 5 runs: from 7 s (8 atoms) to 14 s (16 atoms) on 4 vCPUs, summing to 54 s.", "VASP, r²SCAN relaxation, 4 runs (8 atoms, spin-polarised): from 17 min (96 k-points, 5 steps) to 35 min (243 k-points, 7 steps) on 16 vCPUs, summing to 95 min.", "VASP, r²SCAN relaxation (16 atoms, 98 k-points, spin-polarised, 4 steps): 57 min on 32 vCPUs (AMD EPYC).", "VASP, r²SCAN single point, unfinished (32 atoms, 96 k-points, spin-polarised, light settings): 6.0 h on 16 vCPUs (AMD EPYC).", "VASP, r²SCAN single point with band energies (8 atoms, 196 k-points, bands at 96 k-points, spin-polarised): 15 min on 16 vCPUs (Intel Xeon).", "Together these used 173 vCPU-hours."]}}